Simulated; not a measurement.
{"formula": "CuCoFeF6", "space_group": "P4_2nm", "property": "magnetic ordering temperature, exchange couplings and magnons", "method": {"name": "r²SCAN+U (U = 2.3 eV on Co and 2.5 eV on Fe) fit to collinear orders' energies, with a classical Monte Carlo", "program": "The DFT code and UppASD 6.0.2", "known_error": "On oxides and fluorides with a U it was mostly too low, and came within a quarter of the measured ordering temperature for 7 of 9 in our first test but only 1 of 11 in a second, where it gave 0.1 to 2 times the measured one, and it was far too high for a ferromagnetic iodide."}, "notes": ["These values belong to the calculated collinear order, which may well not be the real one, and another order would have others.", "The couplings are from the energies of collinear orders, with the relaxed crystal held. 21 runs were made, in cells of up to 36 atoms. The k-meshes have 75 to 100 points.", "The Curie–Weiss temperature is much rougher than an ordering temperature, and can have the wrong sign where couplings compete.", "With a U the couplings and magnons may still be too strong. Classical spins order too low, which can hide that in the temperature.", "The remaining notes are on the crystal's structure and ground state.", "r²SCAN+U can choose the wrong magnetic order, or give one to a crystal that really has none."], "caution": "Some of these results are doubtful; see the notes after them.", "values": {"curie_temperature_K": null}, "structure": {"cell": {"a": 4.631, "c": 9.775}, "sites": [["Cu", "2a", 0, 0, 0], ["Co", "2a", 0, 0, 0.3337], ["Fe", "2a", 0, 0, 0.6667], ["F", "4c", 0.1983, 0.1983, 0.1699], ["F", "4c", 0.2036, 0.2036, 0.4985], ["F", "4c", 0.1984, 0.1984, 0.8316]], "relaxed_in": "r²SCAN+U (U = 2.3 eV on Co and 2.5 eV on Fe)", "starting_structure": "a calculated one from the Alexandria database"}, "ground_state": {"method": "r²SCAN+U", "program": "dft", "energy_above_hull_meV_per_atom": 27, "magnetic_order": "ferrimagnetic", "kind_of_order_is_decided_in_this_method": false}, "notes_on_the_results": {"notes": ["This fit gave KCuF₃ five times its measured temperature, so with spins on Cu none of the figures below is given as a value.", "They are fitted to E = −Σ J e·e over pairs of unit vectors, so a positive J favours parallel spins. There are 16 couplings, out to 5.9 Å, which take in those of longer bonds. Of the couplings, 6 are too small to tell from none, and taken as none. The fit has no separate term for 5 bonds within that reach, the shortest at 5.88 Å, so their couplings are either missing or taken in by others. The fit misses the energies by 1.2 meV per spin, where those energies span 35 meV per spin. So large a misfit could hide weak couplings that matter, so the results are rough. The spins are Cu 0.9, Co 3.0 and Fe 4.1 μB, by the orders' net moments.", "The chief couplings in meV, each with the first atom's number of such neighbours and how their spins lie: Cu–Fe +18.4 (1 at 3.26 Å, parallel), +9.5 (2 at 3.66 Å, parallel), −1.9 (2 at 3.66 Å, parallel); Cu–Co +2.3 (1 at 3.26 Å, opposed), −5.1 (2 at 3.66 Å, opposed), −1.1 (2 at 3.66 Å, opposed); Co–Fe −3.4 (2 at 3.66 Å, opposed), −2.2 (2 at 3.66 Å, opposed); Cu–Cu −1.5 (4 at 4.63 Å, parallel), −3.4 (4 at 5.88 Å, parallel).", "All of one atom's couplings add up to: Cu +23.8, Co +21.3, Fe +44.7 meV. In such a sum each counts as positive where it favours this order. In the model, parallel spins lie 14 meV per spin above this order, with the structure held.", "Cooled in UppASD, the model ends in another collinear order, 1.8 meV per spin below this order. That gain is 11.0% of the cooled state's energy. In that state the Cu–Co pairs at 3.66 Å that are opposed in this order have a mean cosine of 0.00, and the Cu–Fe pairs at 3.66 Å that are parallel in this order have a mean cosine of 0.00. The gain is under twice what the fit misses its own energies by, so it doesn't show which state is really lower.", "In a classical Monte Carlo (UppASD) the cooled state orders at 81 K, against 153 K in mean field. That state isn't the collinear order that was calculated. The Curie–Weiss temperature is −13 K for these classical spins. In a ferrimagnet the Curie–Weiss temperature describes only the susceptibility far above the transition, and says little about the transition itself.", "With the same couplings, quantum spins that all had one S would have mean-field and Curie–Weiss temperatures (S + 1)/S times as large as these classical ones. But the model's moments differ in size, and if the real spins do too, no such factor holds.", "The remaining notes are on the crystal's structure and ground state.", "The magnetic order is undecided, since the lowest states are too close to rank with confidence.", "The crystal has moments on Cu, which has no U, and in our tests on such compounds so narrow a gap in r²SCAN+U was typically a seventh of HSE06's."]}, "run_times": {"this_property": ["r²SCAN+U single point, 8 runs (18 atoms, 100 k-points, spin-polarised): 30 to 55 s each on 4 vCPUs (AMD EPYC), summing to 5.4 min.", "r²SCAN+U single point, 13 runs (36 atoms, 75 k-points, spin-polarised): 17 to 57 s each on 16 vCPUs (AMD EPYC), summing to 6.2 min.", "UppASD, classical Heisenberg Monte Carlo temperature scan with the model's ground state (6 spins and 36 couplings per cell, supercells of some thousands of spins): 32 s on 16 vCPUs (AMD EPYC).", "Together these used 2.2 vCPU-hours."]}}